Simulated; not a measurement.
{"formula": "KPb2F5", "space_group": "Cmcm", "property": "refractive index and optical absorption", "method": {"name": "r²SCAN with spin–orbit coupling, by independent particles, with the shift that would give HSE06's gap without the coupling, and without excitons, local fields or phonons", "program": "dft", "known_error": "In our tests it missed 15 measured gaps of compounds of Tl, Pb or Bi by 0.4 eV on average, mostly too low, and eight refractive indices were 4% too high."}, "notes": ["Each transition is smeared by 0.1 eV, which limits how well an onset is placed.", "In our tests on five halides of Tl or Pb, HSE06's gap with the coupling was 0.4 to 1.0 eV narrower than the measured one.", "The remaining notes are on the crystal's structure and ground state.", "Without spin–orbit coupling, the gap in r²SCAN of a halide of Tl or Pb is typically about 10% too narrow.", "With spin–orbit coupling a gap in r²SCAN is usually too narrow, so it needn't be nearer the real one than the gap without."], "structure": {"cell": {"a": 4.68, "b": 12.439, "c": 12.79}, "sites": [["K", "4c", 0, 0.1875, 0.25], ["Pb", "8f", 0, 0.1384, 0.5673], ["F", "4c", 0, 0.7897, 0.25], ["F", "8f", 0, 0.0506, 0.0997], ["F", "8f", 0, 0.2982, 0.0602]], "relaxed_in": "r²SCAN", "starting_structure": "a calculated one from the Alexandria database"}, "values": {"refractive_index_at_long_wavelengths": 1.61, "electronic_permittivity": 2.58, "refractive_index_at_589_nm": 1.64, "refractive_index_at_589_nm_by_polarisation": {"along a": 1.65, "along b": 1.63, "along c": 1.64}, "birefringence_at_long_wavelengths": 0.007, "birefringence_at_589_nm": 0.014, "abbe_number": 26, "onset_of_direct_absorption_at_1_per_μm_eV": 4.66, "onset_above_band_gap_eV": 0.09, "onset_of_direct_absorption_at_10_per_μm_eV": 4.92, "direct_absorption_at_589_nm_per_μm": 0, "efficiency_of_an_ideal_solar_cell_0.5_μm_thick_by_direct_absorption_percent": 0.0}, "ground_state": {"method": "r²SCAN", "program": "dft", "energy_above_hull_meV_per_atom": 72, "magnetic_order": "none"}, "notes_on_the_results": {"notes": ["Every transition is moved up by 0.77 eV, which without the coupling would make the least direct gap 4.97 eV, as in HSE06. The coupling narrows r²SCAN's least direct gap by 0.39 eV, to 3.81 eV, which the shift makes 4.58 eV. It narrows r²SCAN's band gap by 0.39 eV, and the same change turns the 4.96 eV in HSE06 into 4.57 eV.", "Some polarisation reaches 1 per μm at 4.62 eV, and at 4.71 eV all of them do, a spread of 0.08 eV. By axis, it is first reached at 4.62 eV along a, 4.71 eV along b and 4.69 eV along c.", "Up to 12 eV, the mean ε₂, smoothed by 0.1 eV, has peaks of 2.3 at 5.8 eV, 3.4 at 7.7 eV and 1.4 at 11.5 eV.", "Without the coupling, by the same functional and shift, absorption would reach 1 per μm at 5.24 eV, which is 0.28 eV above its band gap of 4.96 eV; the spread between polarisations would be 0.17 eV; the index at 589 nm would be 1.61; the Abbe number would be 31.0; a film's efficiency would be 0.0%."]}, "run_times": {"this_property": ["HSE06 single point with band energies (16 atoms, 24 k-points, bands at 2 k-points): 17 s on 16 vCPUs (Intel Xeon).", "r²SCAN+SOC single point with band energies (16 atoms, 24 k-points, with a search for the band edges over many further k-points): 20 s on 16 vCPUs (Intel Xeon).", "r²SCAN+SOC single point with independent-particle optics (16 atoms, 81 k-points, 2,187-point k-mesh for the optics, 282 bands): 19 min on 16 vCPUs (Intel Xeon).", "r²SCAN single point with independent-particle optics (16 atoms, 81 k-points, 2,187-point k-mesh for the optics, 141 bands): 2.1 min on 16 vCPUs (Intel Xeon).", "r²SCAN single point with independent-particle optics (16 atoms, 48 k-points, 24-point k-mesh for the optics, 141 bands, k·p interpolation between the k-points): 2.1 min on 4 vCPUs (Intel Xeon).", "Together these used 5.9 vCPU-hours."]}}